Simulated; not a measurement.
{"formula": "Sc4Ru2CuGa", "space_group": "R-3m", "property": "Mössbauer parameters", "of": {"nucleus": "99Ru"}, "method": {"name": "r²SCAN", "program": "dft", "known_error": "In our tests its isomer shifts missed 11 measured ones by 0.06 mm/s on average, of a range of 1.9."}, "notes": ["The parameters are for atoms at rest. Velocities are for the γ ray of 89.4 keV.", "The isomer shift is against Ru metal, from the density at the nucleus by a straight line that is fitted to the measured shifts of 11 sites. Four of those are complex ions, which we calculated in salts of our own choice."], "structure": {"cell": {"a": 4.578, "c": 22.439}, "sites": [["Sc", "6c", 0, 0, 0.1224], ["Sc", "6c", 0, 0, 0.3727], ["Ru", "6c", 0, 0, 0.2489], ["Cu", "3a", 0, 0, 0], ["Ga", "3b", 0, 0, 0.5]], "relaxed_in": "r²SCAN", "starting_structure": "a calculated one from the Alexandria database"}, "values": {"sites": {"Ru": {"isomer_shift_mm_per_s": 0.1, "quadrupole_coupling_mm_per_s": 0}}}, "ground_state": {"method": "r²SCAN", "program": "dft", "energy_above_hull_meV_per_atom": 46, "magnetic_order": "none"}, "notes_on_the_results": {"notes": ["By Löwdin's projections, Ru's d orbitals hold 7.58 electrons. These counts move charge from anions to cations, so they compare only between sites with like neighbours, and to about 0.03 electron."]}, "run_times": {"this_property": ["r²SCAN single point with electric field gradients (8 atoms, 2,916 k-points): 16 s on 16 vCPUs (AMD EPYC).", "r²SCAN single point with electric field gradients (8 atoms, 1,372 k-points): 22 s on 4 vCPUs (AMD EPYC).", "r²SCAN single point (8 atoms, 864 k-points): 15 s on 4 vCPUs (AMD EPYC).", "Together these used 6.7 vCPU-minutes."]}}